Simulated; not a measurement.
{"formula": "Ca2MgIr2Sn3", "space_group": "Cm", "property": "orbital make-up of the electronic states", "method": {"name": "r²SCAN, with Löwdin's projections of the states", "program": "our DFT code", "known_error": "In our tests on 61 crystals, our DFT code and VASP agreed within 0.05 eV on a centre and 1 point on a share nine times in ten, but another choice of orbitals often changes a share by 10 to 60% of itself, and typically moves a centre by 0.1 eV, or by 0.3 for an early metal's d and 0.7 for a metal's p."}, "notes": ["Our DFT code projects the states on free atoms' orbitals, made orthogonal by Löwdin's method, and our own script averages over energy, so counts and shares are approximate.", "A shell's centre is the mean energy of the middle 80% of its filled states, over all its element's atoms, and its marks are the means around their 10% and 90% points. Its count includes its share of the bonds, so a formally empty shell has one too.", "Energies are from the Fermi level, and states are counted down to −12 eV, or −17 for Sn 5s and Sn 5p. A shell may have gaps between its marks, so its centre is a mean and needn't be a level. Weight in a distant band can pull a mark far out, and the centre too.", "Densities of states are of both spins, and are converged to about 5%, except beside narrow peaks and in dips. Those at the Fermi level are averaged over about 0.1 eV, so beside a steep edge they take in its tail.", "The rest of the states lies in shells that aren't named, such as most elements' outer s, or in no orbital, as between the atoms. Most metals' empty p shells aren't projected on, so their neighbours' counts and shares take in part of that weight.", "The empty d shell of Ca is projected on for the shares, and not for the counts.", "The d shell of Ca is wide enough to take in part of the neighbours' states, so its weight at the Fermi level can be too high.", "These states are calculated without spin–orbit coupling, which would split Ir 5d and Sn 5p."], "values": {"filled_shells": {"Ir 5d": {"electrons_per_atom": 8.4, "centre_eV": -2.44, "lower_mark_eV": -4.1, "upper_mark_eV": -1.1}, "Sn 5s": {"electrons_per_atom": 1.5, "centre_eV": -7.7, "lower_mark_eV": -9.8, "upper_mark_eV": -2.8}, "Sn 5p": {"electrons_per_atom": 3.1, "centre_eV": -3.1, "lower_mark_eV": -6.2, "upper_mark_eV": -0.6}}, "states_at_the_fermi_level_per_eV_per_atom": 0.42, "mean_states_per_eV_per_atom_in_ranges_from_the_fermi_level": {"−1.5 to 0 eV": 0.56, "−0.3 to 0 eV": 0.43, "0 to 0.3 eV": 0.42, "0 to 1.5 eV": 0.3}, "shares_at_the_fermi_level_percent": {"Sn 5p": 35, "Ir 5d": 26, "Ca 3d": 17, "Sn 5s": 3, "the rest": 18}, "states_at_the_fermi_level_per_eV_per_atom_of_its_element": {"Ca 3d": 0.29, "Ir 5d": 0.43, "Sn 5s": 0.038, "Sn 5p": 0.4}}, "structure": {"cell": {"a": 10.621, "b": 4.377, "c": 7.647, "beta": 90.49}, "sites": [["Ca", "2a", 0, 0, 0], ["Ca", "2a", 0.1323, 0, 0.5022], ["Mg", "2a", 0.4094, 0, 0.3038], ["Ir", "2a", 0.2799, 0, 0.9929], ["Ir", "2a", 0.8539, 0, 0.5104], ["Sn", "2a", 0.4212, 0, 0.6962], ["Sn", "2a", 0.7132, 0, 0.8049], ["Sn", "2a", 0.722, 0, 0.2064]], "relaxed_in": "r²SCAN", "starting_structure": "a calculated one from the Open Quantum Materials Database"}, "ground_state": {"method": "r²SCAN", "program": "our DFT code", "energy_above_hull_meV_per_atom": 0, "magnetic_order": "none"}, "notes_on_the_results": {"notes": ["Within 1.5 eV of the Fermi level the density of states, per eV and atom and averaged over about 0.1 eV, is highest (0.77) at −1.45 eV. Within 1.5 eV of the Fermi level it is lowest (0.12) at the upper end of that range."]}, "run_times": {"this_property": ["Our DFT code, r²SCAN single point with density of states, 2 runs (8 atoms, 405 k-points, 2,304-point k-mesh for the density of states): 72 to 81 s each on 16 vCPUs (AMD EPYC).", "Of these, the runs added for the analysis of the shells (methods run: r²SCAN) used 19 vCPU-minutes.", "Of these, the runs added for the analysis of the Fermi level (methods run: r²SCAN) used 22 vCPU-minutes.", "A calculation may also rest on runs that weren't added for it."]}}